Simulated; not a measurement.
{"formula": "Ti3VNi2", "space_group": "Pmma", "property": "Bader charges", "method": {"name": "r²SCAN, with Bader's analysis of the density", "program": "our DFT code", "known_error": "In our tests on over 100 crystals, our DFT code's and VASP's mean charges of an element differed by 0.01 e in the median, and by about 0.3 e at most, in perchlorates, where our DFT code's match a calculation with all the electrons."}, "notes": ["Sites are numbered by element in the order of the structure's list, and are given only where an element's atoms differ by 0.05 e or more.", "A Bader charge is not an oxidation state: in a salt it's usually smaller, and in an alloy it also counts how the atoms share the space.", "Our own script averages the atoms' charges, and gives any maximum of the density on a bond between two like atoms of a non-metal or metalloid to those atoms.", "Electrons between the atoms, as in an electride, count as an atom's unless the density has a maximum there.", "The remaining notes are on the crystal's structure and ground state.", "r²SCAN can give a metal moments that are too large, or that the real one lacks, and can choose the wrong order."], "caution": "The crystal's structure or ground state is in some doubt; see the notes after the results.", "values": {"mean_charges_e": {"Ti": 1.09, "V": -0.52, "Ni": -1.38}, "charges_of_unlike_sites_e": {"Ti1": 1.3, "Ti2": 0.99}, "mean_basin_volumes_Å3": {"Ti": 11.1, "V": 16.8, "Ni": 17.1}}, "structure": {"cell": {"a": 4.242, "b": 8.745, "c": 4.549}, "sites": [["Ti", "2e", 0.25, 0, 0.227], ["Ti", "4k", 0.25, 0.3232, 0.237], ["V", "2f", 0.25, 0.5, 0.7334], ["Ni", "4k", 0.25, 0.1548, 0.6895]], "relaxed_in": "r²SCAN", "starting_structure": "a calculated one from the Alexandria database"}, "ground_state": {"method": "r²SCAN", "program": "our DFT code", "energy_above_hull_meV_per_atom": 30, "magnetic_order": "antiferromagnetic"}, "notes_on_the_results": {"notes": ["The remaining notes are on the crystal's structure and ground state.", "The crystal's relaxation began in space group P4/mmm with 6 atoms in the primitive cell, and didn't keep that symmetry.", "Against the structure on which the magnetic orders were first compared, the lowest one's relaxation strains the crystal by up to 4.8% and shifts atoms by up to 0.26 Å."]}, "run_times": {"this_property": ["Our DFT code, r²SCAN single point with Bader charges (24 atoms, 256 k-points, spin-polarised): 91 s on 16 vCPUs (AMD EPYC)."]}}